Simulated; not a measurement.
{"formula": "Lu2Ge2O7", "space_group": "C2/m", "property": "elastic stiffness", "method": {"name": "r²SCAN, from the stresses under strains of about 1% with the atoms relaxed, at 0 K", "program": "dft", "known_error": "In our tests of r²SCAN on semiconductors and insulators without moments, the bulk modulus was typically 6% from the measured one (167 crystals), and the shear modulus 4%, mostly too high (57)."}, "notes": ["The constants are the independent ones, in Voigt's notation, with x along a and y in the plane of a and b.", "The first three moduli are a polycrystal's, as Hill's means of Reuss's and Voigt's bounds, and they give the sound speeds and the Debye temperature. The hydrostatic bulk modulus is a single crystal's, in the limit of zero pressure. The minimum conductivity is Cahill's estimate of what vibrations alone would carry in the same solid fully disordered, at high temperature, and isn't the crystal's.", "An elastically stable crystal can still have unstable vibrations.", "The remaining notes are on the crystal's structure and ground state.", "The gap in r²SCAN is typically 20 to 30% too narrow, by our tests."], "values": {"bulk_modulus_GPa": 142, "shear_modulus_GPa": 55.7, "young_modulus_GPa": 148, "poisson_ratio": 0.33, "elastically_stable": true, "elastic_constants_GPa": {"C11": 262, "C12": 100, "C13": 113, "C22": 184, "C23": 118, "C33": 209, "C44": 69.0, "C55": 71.8, "C66": 52.9, "C15": -10.7, "C25": 36.0, "C35": 13.2, "C46": 20.5}, "density_g_per_cm3": 6.76, "hydrostatic_bulk_modulus_GPa": 139, "bulk_modulus_bounds_GPa": [139, 146], "shear_modulus_bounds_GPa": [51.1, 60.3], "universal_anisotropy_index": 0.96, "bulk_over_shear_modulus": 2.56, "young_moduli_along_x_y_z_GPa": [178, 96.7, 122], "linear_compressibilities_along_x_y_z_per_TPa": [1.42, 3.75, 2.04], "longitudinal_sound_speed_km_per_s": 5.66, "transverse_sound_speed_km_per_s": 2.87, "mean_sound_speed_km_per_s": 3.22, "debye_temperature_K": 402, "minimum_lattice_thermal_conductivity_W_per_m_K": 1.1}, "structure": {"cell": {"a": 6.862, "b": 8.99, "c": 4.953, "beta": 102.37}, "sites": [["Lu", "4g", 0, 0.3071, 0], ["Ge", "4i", 0.231, 0, 0.4084], ["O", "2c", 0, 0, 0.5], ["O", "4i", 0.4023, 0, 0.7252], ["O", "8j", 0.2398, 0.1606, 0.211]], "relaxed_in": "r²SCAN", "starting_structure": "a calculated one from the Alexandria database"}, "ground_state": {"method": "r²SCAN", "program": "dft", "energy_above_hull_meV_per_atom": 28, "magnetic_order": "none"}, "notes_on_the_results": {"notes": ["The remaining notes are on the crystal's structure and ground state.", "The crystal lies 28 meV per atom above another structure of this formula, one built by analogy with a form of Ho₂Ge₂O₇, in space group Fd-3m.", "Another structure of this formula, a measured one (COD 1563634) in space group P4_12_12, lies 9 meV per atom below the crystal."]}, "run_times": {"this_property": ["r²SCAN relaxation in a fixed cell for the elastic constants, 8 runs (11 atoms, 144 k-points): from 14 s (4 steps) to 31 s (5 steps) on 4 vCPUs, summing to 3.2 min.", "r²SCAN relaxation in a fixed cell for the elastic constants (11 atoms, 144 k-points, 4 steps): 12 s on 16 vCPUs (Intel Xeon).", "Together these used 16 vCPU-minutes."]}}